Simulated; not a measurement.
{"material": "amorphous Ba₀.₇Zr₀.₃O₁.₃ on Si", "family": "amorphous insulators on silicon, germanium and other cubic channels", "design": {"channel": "Si", "host": "Ba", "guest": "Zr", "share": 0.3, "nitrogen": 0}, "what": "one periodic stack of amorphous Ba₀.₇Zr₀.₃O₁.₃ and Si(001), with two interfaces", "formula": "Ba31Zr13O73Si88", "method": "A stack is periodic, with two abrupt interfaces on Si(001), and has no native oxide, interlayer, hydrogen or fixed charge. The insulator has just enough extra anions to take the electrons of the faces' cut bonds. The insulator was melted and quenched between the faces by the learned potential PET-MAD, with every mass set to 25 u, under restraints that keep the channel whole, its back bonds free of anions, the anions apart and the film unpolarised. Then r²SCAN relaxed it for up to about eight steps at one k-point, with the channel's inner planes held, and lined up the two sides by the potentials at their atoms. The insulator's edges are medians over 6 cells of the glass alone, which PET-MAD quenched and r²SCAN relaxed. They are from PBE0 with 1/ε∞ of exact exchange, in one snapshot of PET-MAD's zero-point and 300 K vibrations. The channel's edges are HSE06's at r²SCAN's lattice, with the valence edge raised as spin–orbit coupling raises r²SCAN's. The code is our DFT code, but for the channel's lattice and spin–orbit shift and the glass's ε∞, which are VASP's.", "check_against_measurements": {"summary": "This method failed its check, against internal photoemission from one group on 12 channels and photoemission from seven groups on silicon. Between channels, a change in the insulator's conduction edge over the channel's valence edge was 0.68 eV off (root mean square), where 0.5 was allowed and predicting no change gives 0.70. A change of insulator was 0.69 eV off for electrons, against 0.64, and 0.87 for holes, against 0.92. Without silica, both were about twice as far off as predicting no change. Against internal photoemission, the conduction edges of insulators other than silica lay 0.5 eV too low on silicon, on average, and 0.5 eV too high on germanium. Barriers for holes were 0.7 eV too high on average, and Al₂O₃'s and HfO₂'s on silicon 0.9 to 2.3 eV too high. Nine of the alloy channels weren't compared, SiGe among them. The channel's gap, which the barrier for electrons subtracts, is unchecked, as are the density, the permittivity and the bonds.", "properties": {}}, "caveats": ["The potential feels no long-range field, and it sets where the ions near the interface end up, and so the interface's dipole. Melting eight pairs again in r²SCAN moved their mean barriers by up to 0.7 eV, and the standard errors leave that out.", "A stack has a gap if r²SCAN gives it over 0.3 eV at its one k-point. The others are averaged in, and the mean is unsound if they are the majority.", "By our own rule, a cell is partly crystallised if its cations' strongest Bragg peak is over half a perfect crystal's. Glassy ones have 0.15 to 0.4 of it, and some lie between.", "The hybrid's gaps of these glasses can miss those of real films by about 2 eV either way. Silica's is 9.9 eV against a measured 8.9 (Afanas'ev and Stesmans, 2000)."], "this_stack": {"electron_barrier_ev": 1.087, "hole_barrier_ev": 2.68, "r2scan_gap_at_one_k_point_ev": 1.256}, "mean_of_all_stacks": {"electron_barrier_ev": 1.215, "hole_barrier_ev": 2.553, "percent_with_a_gap": 90.0}, "partly_crystallised": false, "strongest_bragg_peak_of_the_cations": 0.203, "mean_atom_of_the_channel_faces": {"bonds_to_insulator_anions": 2.0, "bonds_to_insulator_cations": 0.0, "bonds_along_the_face": 0.0, "share_with_under_four_bonds": 0.0}, "largest_force_left_ev_angstrom": 0.064, "quench_ps": 13.8, "structure_from_learned_potential": {"lattice_angstrom": [[10.88, 0.0, 0.0], [0.0, 10.88, 0.0], [0.0, 0.0, 35.622]], "sites_fractional": [["Si", 0.0137, 0.0246, 0.3822], ["Si", 0.235, 0.2287, 0.3813], ["Si", 0.0222, 0.5139, 0.3858], ["Si", 0.2342, 0.7273, 0.3857], ["Si", 0.5185, 0.0201, 0.3825], ["Si", 0.7296, 0.2351, 0.3789], ["Si", 0.5274, 0.5247, 0.3843], ["Si", 0.7347, 0.7326, 0.3771], ["Si", 0.1274, 0.376, 0.3453], ["Si", 0.3751, 0.1216, 0.3433], ["Si", 0.1246, 0.8731, 0.3473], ["Si", 0.3775, 0.6257, 0.3461], ["Si", 0.6219, 0.379, 0.3433], ["Si", 0.8739, 0.1267, 0.3432], ["Si", 0.6208, 0.8754, 0.3432], ["Si", 0.8798, 0.6174, 0.3445], ["Si", 0.0011, 0.2529, 0.306], ["Si", 0.2484, 0.9956, 0.3062], ["Si", 0.0003, 0.7503, 0.3068], ["Si", 0.253, 0.5, 0.3066], ["Si", 0.4974, 0.2514, 0.3054], ["Si", 0.75, 0.9988, 0.3055], ["Si", 0.4967, 0.7501, 0.3056], ["Si", 0.7517, 0.4988, 0.3054], ["Si", 0.125, 0.125, 0.2672], ["Si", 0.375, 0.375, 0.2672], ["Si", 0.125, 0.625, 0.2672], ["Si", 0.375, 0.875, 0.2672], ["Si", 0.625, 0.125, 0.2672], ["Si", 0.875, 0.375, 0.2672], ["Si", 0.625, 0.625, 0.2672], ["Si", 0.875, 0.875, 0.2672], ["Si", 0.0, 0.0, 0.2291], ["Si", 0.25, 0.25, 0.2291], ["Si", 0.0, 0.5, 0.2291], ["Si", 0.25, 0.75, 0.2291], ["Si", 0.5, 0.0, 0.2291], ["Si", 0.75, 0.25, 0.2291], ["Si", 0.5, 0.5, 0.2291], ["Si", 0.75, 0.75, 0.2291], ["Si", 0.125, 0.375, 0.1909], ["Si", 0.375, 0.125, 0.1909], ["Si", 0.125, 0.875, 0.1909], ["Si", 0.375, 0.625, 0.1909], ["Si", 0.625, 0.375, 0.1909], ["Si", 0.875, 0.125, 0.1909], ["Si", 0.625, 0.875, 0.1909], ["Si", 0.875, 0.625, 0.1909], ["Si", 0.0, 0.25, 0.1527], ["Si", 0.25, 0.0, 0.1527], ["Si", 0.0, 0.75, 0.1527], ["Si", 0.25, 0.5, 0.1527], ["Si", 0.5, 0.25, 0.1527], ["Si", 0.75, 0.0, 0.1527], ["Si", 0.5, 0.75, 0.1527], ["Si", 0.75, 0.5, 0.1527], ["Si", 0.125, 0.125, 0.1145], ["Si", 0.375, 0.375, 0.1145], ["Si", 0.125, 0.625, 0.1145], ["Si", 0.375, 0.875, 0.1145], ["Si", 0.625, 0.125, 0.1145], ["Si", 0.875, 0.375, 0.1145], ["Si", 0.625, 0.625, 0.1145], ["Si", 0.875, 0.875, 0.1145], ["Si", 0.0009, 0.9997, 0.0747], ["Si", 0.2504, 0.2503, 0.075], ["Si", 0.9954, 0.5047, 0.0766], ["Si", 0.2532, 0.7512, 0.0747], ["Si", 0.4945, 0.0059, 0.0766], ["Si", 0.749, 0.2504, 0.0763], ["Si", 0.4978, 0.5026, 0.0747], ["Si", 0.7484, 0.7531, 0.0754], ["Si", 0.1234, 0.3811, 0.0395], ["Si", 0.3788, 0.1312, 0.035], ["Si", 0.1299, 0.8782, 0.0354], ["Si", 0.3824, 0.6329, 0.0336], ["Si", 0.6215, 0.3728, 0.0378], ["Si", 0.8761, 0.1286, 0.0369], ["Si", 0.6222, 0.8847, 0.0394], ["Si", 0.8711, 0.6287, 0.0365], ["Si", 0.9801, 0.2798, 0.0006], ["Si", 0.2759, 0.9876, 0.9963], ["Si", 0.0219, 0.7286, 0.9992], ["Si", 0.2297, 0.5199, 0.0008], ["Si", 0.5228, 0.2367, 0.9944], ["Si", 0.7251, 0.0248, 0.0007], ["Si", 0.4953, 0.7891, 0.995], ["Si", 0.7585, 0.4834, 0.0003], ["O", 0.756, 0.0244, 0.4795], ["Ba", 0.7829, 0.5228, 0.4611], ["O", 0.2775, 0.4596, 0.963], ["O", 0.9904, 0.7714, 0.9566], ["O", 0.7782, 0.7224, 0.8921], ["O", 0.055, 0.6016, 0.6541], ["O", 0.1106, 0.8879, 0.6551], ["O", 0.9883, 0.4633, 0.4269], ["O", 0.7505, 0.8056, 0.5692], ["O", 0.6241, 0.1284, 0.3893], ["O", 0.0028, 0.7461, 0.5783], ["O", 0.361, 0.9387, 0.8251], ["O", 0.4104, 0.1815, 0.7733], ["Ba", 0.2416, 0.272, 0.9255], ["Zr", 0.0957, 0.6583, 0.9175], ["Ba", 0.9523, 0.6061, 0.7229], ["O", 0.5663, 0.9126, 0.8835], ["O", 0.4695, 0.9881, 0.4242], ["Ba", 0.5357, 0.7095, 0.5937], ["O", 0.8954, 0.5559, 0.53], ["O", 0.0217, 0.2391, 0.959], ["Zr", 0.8859, 0.7992, 0.8494], ["O", 0.7208, 0.8021, 0.8171], ["O", 0.5606, 0.7701, 0.9539], ["Ba", 0.3411, 0.883, 0.9031], ["Ba", 0.2075, 0.867, 0.5455], ["Ba", 0.5363, 0.2481, 0.4513], ["Zr", 0.343, 0.1968, 0.7189], ["O", 0.2324, 0.0365, 0.9556], ["O", 0.4744, 0.2921, 0.9558], ["O", 0.635, 0.6303, 0.3955], ["Ba", 0.34, 0.5114, 0.7335], ["Ba", 0.8989, 0.4978, 0.6046], ["O", 0.4895, 0.8055, 0.7713], ["Ba", 0.6689, 0.4246, 0.6832], ["O", 0.8712, 0.3825, 0.9918], ["O", 0.9738, 0.9909, 0.4253], ["Zr", 0.3799, 0.5337, 0.8301], ["O", 0.6033, 0.8848, 0.6351], ["Ba", 0.5695, 0.3788, 0.5554], ["O", 0.3197, 0.6892, 0.6849], ["Ba", 0.8026, 0.9549, 0.7596], ["O", 0.9905, 0.1125, 0.7111], ["Ba", 0.4793, 0.5347, 0.9325], ["O", 0.9416, 0.6734, 0.8116], ["O", 0.4919, 0.4715, 0.791], ["Zr", 0.1907, 0.7218, 0.6475], ["Ba", 0.2252, 0.1895, 0.8153], ["O", 0.4727, 0.0207, 0.7147], ["Ba", 0.1654, 0.5412, 0.5576], ["O", 0.7186, 0.6367, 0.7149], ["Ba", 0.2295, 0.002, 0.449], ["Zr", 0.8798, 0.7354, 0.5355], ["O", 0.248, 0.112, 0.6764], ["Ba", 0.4885, 0.0854, 0.643], ["O", 0.029, 0.8451, 0.7325], ["O", 0.2368, 0.5782, 0.7984], ["O", 0.5912, 0.0128, 0.7995], ["O", 0.1229, 0.6201, 0.9855], ["Ba", 0.8816, 0.2177, 0.4762], ["O", 0.0304, 0.5044, 0.8979], ["O", 0.2885, 0.7619, 0.4266], ["O", 0.0567, 0.7864, 0.8785], ["Zr", 0.8519, 0.8864, 0.4605], ["Ba", 0.7022, 0.5901, 0.7869], ["O", 0.4849, 0.4789, 0.4256], ["Ba", 0.097, 0.2972, 0.6623], ["O", 0.6642, 0.5, 0.613], ["O", 0.7523, 0.752, 0.4876], ["O", 0.9841, 0.8415, 0.4982], ["O", 0.1231, 0.1283, 0.3908], ["Ba", 0.5338, 0.7861, 0.6988], ["O", 0.7546, 0.1931, 0.7512], ["Zr", 0.1171, 0.9842, 0.7071], ["O", 0.7036, 0.5133, 0.9597], ["Ba", 0.0334, 0.4665, 0.8254], ["O", 0.8342, 0.9645, 0.8846], ["O", 0.2039, 0.0668, 0.5129], ["O", 0.2395, 0.0089, 0.7511], ["O", 0.0719, 0.1425, 0.8751], ["Zr", 0.4317, 0.9889, 0.7695], ["Ba", 0.8648, 0.8472, 0.6295], ["Zr", 0.9119, 0.2691, 0.7452], ["O", 0.6935, 0.3298, 0.4975], ["O", 0.333, 0.3873, 0.8596], ["Ba", 0.2659, 0.2251, 0.5559], ["O", 0.4982, 0.1691, 0.5738], ["Ba", 0.2586, 0.4741, 0.452], ["O", 0.8832, 0.4332, 0.7704], ["Zr", 0.703, 0.8619, 0.9165], ["O", 0.2091, 0.3183, 0.731], ["O", 0.454, 0.31, 0.6922], ["Zr", 0.546, 0.8457, 0.8291], ["Ba", 0.6137, 0.246, 0.8072], ["O", 0.9947, 0.2034, 0.7972], ["O", 0.6283, 0.13, 0.9856], ["O", 0.4811, 0.6772, 0.8496], ["Ba", 0.1534, 0.8174, 0.7978], ["O", 0.2816, 0.7037, 0.5993], ["O", 0.7727, 0.9527, 0.9635], ["Ba", 0.6082, 0.9859, 0.5412], ["O", 0.7628, 0.2928, 0.4192], ["O", 0.1302, 0.6191, 0.3936], ["Ba", 0.5121, 0.7777, 0.4598], ["O", 0.2714, 0.6689, 0.9108], ["Zr", 0.9243, 0.1155, 0.8452], ["Ba", 0.9985, 0.0058, 0.9382], ["O", 0.2923, 0.2607, 0.4221], ["O", 0.795, 0.7995, 0.4129], ["O", 0.8039, 0.2461, 0.8561], ["O", 0.8993, 0.3658, 0.694], ["O", 0.3261, 0.4192, 0.5179], ["O", 0.0973, 0.3623, 0.5914], ["Ba", 0.8486, 0.3739, 0.9167], ["O", 0.4434, 0.8353, 0.5242], ["O", 0.944, 0.948, 0.8164], ["O", 0.3775, 0.8797, 0.9846]]}, "structure_after_r2scan": {"lattice_angstrom": [[10.88, 0.0, 0.0], [0.0, 10.88, 0.0], [0.0, 0.0, 35.622]], "sites_fractional": [["Si", 0.0147, 0.0232, 0.3819], ["Si", 0.2342, 0.228, 0.3814], ["Si", 0.025, 0.5127, 0.3855], ["Si", 0.2367, 0.7251, 0.3853], ["Si", 0.5197, 0.0198, 0.3826], ["Si", 0.7297, 0.2344, 0.3789], ["Si", 0.5255, 0.5211, 0.3836], ["Si", 0.7338, 0.7315, 0.3778], ["Si", 0.1281, 0.3755, 0.345], ["Si", 0.3749, 0.1209, 0.3436], ["Si", 0.1262, 0.8726, 0.3473], ["Si", 0.3774, 0.6241, 0.3454], ["Si", 0.6227, 0.3774, 0.343], ["Si", 0.8742, 0.1257, 0.3434], ["Si", 0.6215, 0.8745, 0.3435], ["Si", 0.8805, 0.6181, 0.3454], ["Si", 0.0011, 0.252, 0.3058], ["Si", 0.2486, 0.9957, 0.3061], ["Si", 0.0008, 0.7499, 0.3069], ["Si", 0.2525, 0.4995, 0.306], ["Si", 0.4973, 0.2504, 0.3054], ["Si", 0.7497, 0.9986, 0.3054], ["Si", 0.4973, 0.7499, 0.3054], ["Si", 0.7522, 0.4996, 0.3055], ["Si", 0.125, 0.125, 0.2672], ["Si", 0.375, 0.375, 0.2672], ["Si", 0.125, 0.625, 0.2672], ["Si", 0.375, 0.875, 0.2672], ["Si", 0.625, 0.125, 0.2672], ["Si", 0.875, 0.375, 0.2672], ["Si", 0.625, 0.625, 0.2672], ["Si", 0.875, 0.875, 0.2672], ["Si", 0.0, 0.0, 0.2291], ["Si", 0.25, 0.25, 0.2291], ["Si", 0.0, 0.5, 0.2291], ["Si", 0.25, 0.75, 0.2291], ["Si", 0.5, 0.0, 0.2291], ["Si", 0.75, 0.25, 0.2291], ["Si", 0.5, 0.5, 0.2291], ["Si", 0.75, 0.75, 0.2291], ["Si", 0.125, 0.375, 0.1909], ["Si", 0.375, 0.125, 0.1909], ["Si", 0.125, 0.875, 0.1909], ["Si", 0.375, 0.625, 0.1909], ["Si", 0.625, 0.375, 0.1909], ["Si", 0.875, 0.125, 0.1909], ["Si", 0.625, 0.875, 0.1909], ["Si", 0.875, 0.625, 0.1909], ["Si", 0.0, 0.25, 0.1527], ["Si", 0.25, 0.0, 0.1527], ["Si", 0.0, 0.75, 0.1527], ["Si", 0.25, 0.5, 0.1527], ["Si", 0.5, 0.25, 0.1527], ["Si", 0.75, 0.0, 0.1527], ["Si", 0.5, 0.75, 0.1527], ["Si", 0.75, 0.5, 0.1527], ["Si", 0.125, 0.125, 0.1145], ["Si", 0.375, 0.375, 0.1145], ["Si", 0.125, 0.625, 0.1145], ["Si", 0.375, 0.875, 0.1145], ["Si", 0.625, 0.125, 0.1145], ["Si", 0.875, 0.375, 0.1145], ["Si", 0.625, 0.625, 0.1145], ["Si", 0.875, 0.875, 0.1145], ["Si", 0.001, 0.9989, 0.0751], ["Si", 0.2506, 0.2495, 0.0756], ["Si", 0.9959, 0.5032, 0.0767], ["Si", 0.2533, 0.7505, 0.0751], ["Si", 0.4948, 0.0055, 0.077], ["Si", 0.7488, 0.2498, 0.0765], ["Si", 0.4982, 0.5018, 0.0751], ["Si", 0.749, 0.7522, 0.076], ["Si", 0.1237, 0.3777, 0.0397], ["Si", 0.3776, 0.1301, 0.0357], ["Si", 0.1291, 0.8763, 0.036], ["Si", 0.3823, 0.6315, 0.0344], ["Si", 0.62, 0.3713, 0.0383], ["Si", 0.875, 0.1258, 0.0375], ["Si", 0.6226, 0.8829, 0.0405], ["Si", 0.8696, 0.627, 0.0369], ["Si", 0.9788, 0.2764, 0.0014], ["Si", 0.2759, 0.985, 0.9978], ["Si", 0.0216, 0.7255, 0.0007], ["Si", 0.2308, 0.5169, 0.0017], ["Si", 0.5209, 0.2347, 0.9953], ["Si", 0.7231, 0.0226, 0.0016], ["Si", 0.4941, 0.7868, 0.9972], ["Si", 0.7585, 0.4801, 0.0012], ["O", 0.7806, 0.0094, 0.4856], ["Ba", 0.7871, 0.5121, 0.4596], ["O", 0.2779, 0.4586, 0.9635], ["O", 0.9893, 0.7663, 0.9578], ["O", 0.7806, 0.7082, 0.8955], ["O", 0.0305, 0.5952, 0.6488], ["O", 0.1082, 0.8633, 0.6553], ["O", 0.9939, 0.4581, 0.4267], ["O", 0.7679, 0.7581, 0.5712], ["O", 0.6246, 0.1283, 0.39], ["O", 0.028, 0.7332, 0.5759], ["O", 0.3604, 0.9055, 0.8254], ["O", 0.4099, 0.1475, 0.773], ["Ba", 0.2374, 0.2701, 0.9263], ["Zr", 0.0975, 0.6506, 0.9196], ["Ba", 0.9515, 0.5776, 0.7202], ["O", 0.5616, 0.885, 0.8843], ["O", 0.4729, 0.9869, 0.4247], ["Ba", 0.5425, 0.678, 0.5903], ["O", 0.9264, 0.5344, 0.5282], ["O", 0.0175, 0.234, 0.9596], ["Zr", 0.8842, 0.7802, 0.8511], ["O", 0.7199, 0.7754, 0.8186], ["O", 0.563, 0.7616, 0.9572], ["Ba", 0.3325, 0.8854, 0.9033], ["Ba", 0.2241, 0.8389, 0.5407], ["Ba", 0.5325, 0.2494, 0.4511], ["Zr", 0.3451, 0.1631, 0.7187], ["O", 0.2299, 0.0349, 0.9573], ["O", 0.4717, 0.2883, 0.9565], ["O", 0.6337, 0.6263, 0.3947], ["Ba", 0.3394, 0.4773, 0.732], ["Ba", 0.8948, 0.4645, 0.6004], ["O", 0.4922, 0.7724, 0.7713], ["Ba", 0.6718, 0.3879, 0.683], ["O", 0.8719, 0.3806, 0.9928], ["O", 0.9746, 0.9844, 0.4247], ["Zr", 0.3824, 0.5024, 0.8276], ["O", 0.5977, 0.8498, 0.6345], ["Ba", 0.5671, 0.3477, 0.5551], ["O", 0.2948, 0.6571, 0.6859], ["Ba", 0.8017, 0.9292, 0.7599], ["O", 0.9914, 0.0851, 0.7131], ["Ba", 0.4804, 0.5364, 0.9331], ["O", 0.9418, 0.6499, 0.8154], ["O", 0.4954, 0.438, 0.7895], ["Zr", 0.1828, 0.6984, 0.6447], ["Ba", 0.2233, 0.1569, 0.8149], ["O", 0.4722, 0.9845, 0.7145], ["Ba", 0.1708, 0.5146, 0.5582], ["O", 0.7149, 0.6042, 0.7138], ["Ba", 0.2332, 0.9923, 0.4461], ["Zr", 0.9017, 0.7122, 0.5348], ["O", 0.2474, 0.0777, 0.6771], ["Ba", 0.4809, 0.0481, 0.6417], ["O", 0.0182, 0.8183, 0.7322], ["O", 0.2387, 0.5504, 0.7967], ["O", 0.5887, 0.9818, 0.8002], ["O", 0.1218, 0.616, 0.9876], ["Ba", 0.8883, 0.2084, 0.4735], ["O", 0.0391, 0.4925, 0.9], ["O", 0.2948, 0.7594, 0.4259], ["O", 0.0569, 0.7745, 0.8796], ["Zr", 0.866, 0.8725, 0.4621], ["Ba", 0.7049, 0.5656, 0.7865], ["O", 0.4832, 0.4773, 0.4254], ["Ba", 0.0957, 0.2583, 0.6621], ["O", 0.6654, 0.4593, 0.6121], ["O", 0.7676, 0.7395, 0.49], ["O", 0.0041, 0.817, 0.496], ["O", 0.1209, 0.1294, 0.3917], ["Ba", 0.5248, 0.7499, 0.6976], ["O", 0.7561, 0.1719, 0.7524], ["Zr", 0.1149, 0.9538, 0.7081], ["O", 0.7035, 0.5074, 0.9603], ["Ba", 0.0372, 0.4417, 0.8269], ["O", 0.8304, 0.9514, 0.8852], ["O", 0.2121, 0.0434, 0.5115], ["O", 0.2384, 0.9722, 0.7516], ["O", 0.071, 0.1222, 0.8757], ["Zr", 0.4317, 0.9536, 0.7694], ["Ba", 0.8747, 0.8016, 0.6319], ["Zr", 0.9154, 0.2442, 0.7463], ["O", 0.6985, 0.3221, 0.498], ["O", 0.3244, 0.3598, 0.8568], ["Ba", 0.2689, 0.1995, 0.5548], ["O", 0.501, 0.133, 0.5732], ["Ba", 0.2553, 0.4706, 0.4516], ["O", 0.892, 0.4117, 0.7699], ["Zr", 0.7026, 0.8495, 0.9181], ["O", 0.2111, 0.2845, 0.7304], ["O", 0.4543, 0.2759, 0.6915], ["Zr", 0.5437, 0.8146, 0.8306], ["Ba", 0.6113, 0.2152, 0.8076], ["O", 0.9947, 0.1825, 0.7983], ["O", 0.6275, 0.1289, 0.9867], ["O", 0.4862, 0.6399, 0.8493], ["Ba", 0.1492, 0.7872, 0.7985], ["O", 0.2909, 0.6787, 0.5996], ["O", 0.7697, 0.9506, 0.9641], ["Ba", 0.6281, 0.9529, 0.5421], ["O", 0.7627, 0.2918, 0.4194], ["O", 0.1312, 0.6192, 0.3947], ["Ba", 0.5232, 0.7709, 0.4557], ["O", 0.2727, 0.6724, 0.9153], ["Zr", 0.922, 0.0957, 0.8465], ["Ba", 0.9963, 0.0, 0.9397], ["O", 0.2917, 0.2599, 0.4223], ["O", 0.7827, 0.7954, 0.4158], ["O", 0.8058, 0.2307, 0.8574], ["O", 0.9042, 0.3368, 0.6942], ["O", 0.3296, 0.3963, 0.5176], ["O", 0.0972, 0.3323, 0.5919], ["Ba", 0.8474, 0.3689, 0.9173], ["O", 0.4626, 0.8049, 0.5238], ["O", 0.9405, 0.9276, 0.8172], ["O", 0.3798, 0.88, 0.9857]]}, "definitions": "The barrier for holes is the channel's valence edge less the insulator's, and that for electrons is the insulator's conduction edge less the channel's. By our own rule, the glass's valence edge passes over one filled level for every 20 anions, which in oxides usually puts it 0.2 to 0.7 eV under the highest, and with nitrogen can put it further. Its conduction edge passes over up to as many empty levels that are spread over fewer than ten atoms.", "run_times": ["r²SCAN and HSE06 on the channel's crystal in our DFT code (8 atoms): 26 s on 16 vCPUs (Intel Xeon).", "melt, quench and vibrations of the glass with PET-MAD, 6 runs (92 atoms): 1,248 to 2,220 s each on 4 vCPUs (AMD EPYC, Intel Xeon).", "r²SCAN relaxation of the glass in our DFT code, 6 runs (92 atoms): 288 to 543 s each on 16 vCPUs (AMD EPYC, Intel Xeon).", "levels of the glass in our DFT code, once with HSE06 and twice with dielectric-dependent PBE0, 6 runs (92 atoms): 293 to 688 s each on 16 vCPUs (AMD EPYC, Intel Xeon).", "melt and quench of the insulator on the channel with PET-MAD, 10 runs (205 atoms): 508 to 1,392 s each on 16 vCPUs (AMD EPYC, Intel Xeon).", "r²SCAN relaxation of the stack in our DFT code, 10 runs (205 atoms): 138 to 370 s each on 16 vCPUs (AMD EPYC, Intel Xeon)."]}